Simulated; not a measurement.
{"formula": "CaPtO3", "space_group": "Cmcm", "property": "relaxed structure and ground state", "method": {"name": "SCAN", "program": "VASP 6.6.1", "in_general": "The crystal is relaxed with density functional theory in VASP, a plane-wave PAW code, using SCAN, a meta-GGA functional, with spin. DFT starts from a learned potential's guess (PET-MAD or PET-OMat) where that lies near the starting structure, and from the starting structure too where the guess goes far. A few collinear magnetic orders are tried wherever a moment survives, and the relaxation keeps the starting symmetry unless such an order lowers it. All this is at 0 K, for perfectly ordered crystals, without zero-point energy, spin–orbit coupling, a Hubbard U or long-range dispersion forces. VASP gives the energies, forces and stresses, and our own optimiser moves the atoms and the cell, with the stress corrected for the finite cutoff."}, "values": {"volume_Å3_per_atom": 11.33, "density_g_per_cm3": 8.3, "formation_energy_eV_per_atom": -1.875, "band_gap_eV": 1.87, "least_direct_gap_eV": 1.99, "magnetic_order": "none"}, "structure": {"cell": {"a": 3.131, "b": 9.874, "c": 7.33}, "sites": [["Ca", "4c", 0, 0.2495, 0.25], ["Pt", "4a", 0, 0, 0], ["O", "4c", 0, 0.9169, 0.25], ["O", "8f", 0, 0.3721, 0.5471]], "relaxed_in": "SCAN", "starting_structure": "a measured one from the Crystallography Open Database", "before_relaxation": {"space_group": "Cmcm", "cell": {"a": 3.126, "b": 9.92, "c": 7.351}, "sites": [["Ca", "4c", 0, 0.25, 0.25], ["Pt", "4a", 0, 0, 0], ["O", "4c", 0, 0.9253, 0.25], ["O", "8f", 0, 0.377, 0.5451]]}}, "measured": ["Measured at an unlisted temperature: a = 3.126 Å, b = 9.920 Å and c = 7.351 Å (Ohgushi et al., Physics and Chemistry of Minerals, 2008; COD 9010961). That crystal was made under high pressure. The relaxed volume is 0.6% smaller. In the measured cell, the relaxed fractional coordinates put every atom within 0.09 Å of its measured place."], "notes_on_the_results": {"notes": ["Relaxed CaPtO₃: space group Cmcm, 10 atoms in the primitive cell, 11.33 Å³ per atom, 8.30 g/cm³", "Neighbours: Ca has 8 O (2 at 2.28, 4 at 2.47 and 2 at 2.49 Å) [1 more O at 3.28 Å]. Pt has 6 O (2 at 2.01 and 4 at 2.04 Å) [PtO₆ octahedron, angles 80 to 100°]. O1 has 2 Pt at 2.01 Å (132° apart) and 2 Ca at 2.28 Å. O2 has 2 Pt at 2.04 Å (100° apart) and 3 Ca (2 at 2.47 and 1 at 2.49 Å). The shortest Ca–Pt distance is 3.07 Å, Ca–Ca 3.13 Å and Pt–Pt 3.13 Å.", "Formation energy: −1.875 eV per atom, from fcc Ca (space group Fm-3m), fcc Pt (space group Fm-3m, ferromagnetic in SCAN, unlike the real metal) and O₂ molecules.", "Magnetism: no moments survive from a start with parallel spins.", "Band gap (SCAN): 1.87 eV, indirect, from a point near k = (0, 0.44, 0) to a point near k = (0.34, 1, 0.3). The least direct gap is 1.99 eV, at a point near k = (0.33, 1, 0). Here k is in the reciprocal axes of the conventional cell."]}, "run_times": {"this_calculation": ["VASP, SCAN single point, 2 runs (10 atoms): 2.6 min (160 k-points) and 4.1 min (40 k-points, spin-polarised, light settings) on 4 vCPUs (AMD EPYC).", "The learned potential PET-OMat, finite-difference Hessian to precondition DFT's relaxation (10 atoms): 7 s on 4 vCPUs (Intel Xeon).", "VASP, SCAN relaxation (10 atoms, 40 k-points, 4 steps): 4.2 min on 4 vCPUs (AMD EPYC).", "VASP, SCAN single point with band energies (10 atoms, 96 k-points, bands at 125 k-points): 7.5 min on 4 vCPUs (AMD EPYC).", "Together these used 74 vCPU-minutes."]}}